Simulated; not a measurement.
{"formula": "La6Mg23C", "space_group": "Fm-3m", "property": "electric field gradients and quadrupole couplings", "method": {"name": "r²SCAN", "program": "dft", "known_error": "In our tests on 74 crystals, 83 quadrupole couplings of various elements lay typically 10% from the measured ones, and within 25% four times in five, though small ones can be far off."}, "notes": ["The gradients are for atoms at rest. Vzz is the tensor's principal value of largest size. A coupling is the size of eQVzz/h, for the isotope's tabulated quadrupole moment Q (Stone, IAEA, INDC(NDS)-0833, 2021). A site's number counts its element's sites in the structure's order."], "caution": "Some of these results are doubtful; see the notes after them.", "values": {"sites": {"La": {"Vzz_1e21_V_per_m2": -3.55, "asymmetry": 0.0, "Vzz_axis": "along ⟨100⟩ (towards a neighbouring C)", "isotope": "139La", "quadrupole_coupling_size_MHz": 17.7, "highest_NQR_line_MHz": 3.79}, "Mg1": {"Vzz_1e21_V_per_m2": 0.0}, "Mg2": {"Vzz_1e21_V_per_m2": -0.62, "asymmetry": 0.11, "isotope": "25Mg", "quadrupole_coupling_size_MHz": 2.99, "highest_NQR_line_MHz": 0.896}, "Mg3": {"Vzz_1e21_V_per_m2": -0.31, "asymmetry": 0.0, "isotope": "25Mg", "quadrupole_coupling_size_MHz": 1.5, "highest_NQR_line_MHz": 0.451}, "Mg4": {"Vzz_1e21_V_per_m2": -0.24, "asymmetry": 0.0, "isotope": "25Mg", "quadrupole_coupling_size_MHz": 1.16, "highest_NQR_line_MHz": 0.347}, "C": {"Vzz_1e21_V_per_m2": 0.0}}}, "structure": {"cell": {"a": 14.542}, "sites": [["La", "24e", 0.3156, 0, 0], ["Mg", "4a", 0, 0, 0], ["Mg", "24d", 0, 0.25, 0.25], ["Mg", "32f", 0.1207, 0.1207, 0.1207], ["Mg", "32f", 0.3269, 0.3269, 0.3269], ["C", "4b", 0.5, 0.5, 0.5]], "relaxed_in": "r²SCAN", "starting_structure": "a measured one from the Crystallography Open Database"}, "ground_state": {"method": "r²SCAN", "program": "dft", "energy_above_hull_meV_per_atom": 0, "magnetic_order": "none"}, "notes_on_the_results": {"notes": ["Among the atoms of La, Vzz lies along 3 different directions.", "At Mg2, Mg3 and Mg4, a coarser mesh of k-points may change the gradient by up to a quarter, or by 0.04 × 10²¹ V/m² where it is small."]}, "run_times": {"this_property": ["r²SCAN single point with electric field gradients (30 atoms, 5×5×5 k-mesh): 10 s on 16 vCPUs (AMD EPYC).", "r²SCAN single point with electric field gradients (30 atoms, 4×4×4 k-mesh): 30 s on 4 vCPUs (AMD EPYC).", "Together these used 4.7 vCPU-minutes."]}}